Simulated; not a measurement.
{"film": "amorphous In–Ga–Zn oxide (In:Ga:Zn = 2:1:2)", "defect": "none", "method": "Plane-wave PAW DFT in VASP 6.6.1, with the potentials In_d, Ga_d_GW, Zn, O and H, at 450 eV, in a periodic amorphous cell of about 72 metal atoms, made self-consistent at the one k-point (¼, ¼, ¼). Each run begins with a rough one in PBEsol, which in a charged cell gives a BRMIX warning, as it starts from neutral atoms. Every run is a single point at a structure that r²SCAN relaxed in our DFT code, in a cell that a learned potential had quenched. r²SCAN and LAK are meta-GGAs, and HSE06 is a screened hybrid. A shift is a core electron's binding energy, as XPS sees it, less its element's mean in the perfect cell. An initial-state shift has no hole, and is that of the depth of r²SCAN's 1s level, for the metals too. A shift with the hole comes from the cost in total energy of taking an electron from one atom's O 1s, In 3d, Ga 2p or Zn 2p shell and out of the cell, while the valence electrons relax, without spin, and the atoms and the other core electrons are held. That cost less the 1s level's depth is set against its mean over eight O, or two atoms of that metal, drawn at random from the perfect cell, and the difference is added to the initial-state shift. So a cell's drawn atoms of one element have the same mean shift in every method, and the methods' agreement on the metals is partly by construction. The crystals were relaxed in r²SCAN in VASP, and then run likewise. In, Ga and Zn count as bonded to O within 2.65, 2.35 and 2.5 Å, and to H within 2.45, 2.2 and 2.25, and H to O within 1.3.", "film's_making": "The film is modelled by 7 cubic, periodic and stoichiometric cells of 161 atoms, with no surface and no hydrogen of their own. A learned potential cooled each from a melt, at 10 K/ps from 1,900 to 700 K, at no pressure. 1 more of this film's cells was dropped for beginning to crystallise. r²SCAN relaxed the cells to zero pressure, though a cube keeps a shear stress of about 1 GPa, and aged them: it put a vacancy (neutral, and +2) or a proton at each O, or a hydride beside each metal atom, relaxed, undid that and relaxed again, and kept any form that was over 0.04 eV lower with no O–O or metal–metal bond. A wider search can still find lower ones. A sputtered or ALD film isn't made so, and its structure may differ.", "known_errors": "An initial-state shift can have the wrong sign beside a defect: in our first 450 or so defects, r²SCAN's hole added 0.4 to 1.0 eV at a hydroxyl, and took 0.3 to 1.0 eV from a metal with trapped electrons, 0.2 ± 0.1 from a hydride's metal and 0.1 ± 0.2 from an O beside a vacancy. Beside a charged defect that was alone, with no free carriers, the shifts would be roughly 0.2 eV higher for each positive charge and lower for each negative one, which can be 100% of them, and that isn't added. The few drawn atoms leave the zero of the shifts with a hole unsure by about 0.04 eV, or 8% of a shift of 0.5 eV. In five defects' cells, a cutoff of 600 eV or four k-points moved r²SCAN's shifts by at most 0.01 eV, or 2% of their mean size. Between gases, such shifts were within about 5% of those of PySCF with all electrons, though each metal had only two or three gases. No larger cell was tried, and no second code has repeated a film.", "lab_check": "Against hydroxyls' measured O 1s shifts in eight crystalline hydroxides and oxyhydroxides, r²SCAN's were 14% (0.16 eV) off on average, mostly too small, which passes our bar of 25%. LAK's and HSE06's were 12% off. In amorphous InGaZnO₄, ZnGa₂O₄ and ZnAl₂O₄, seven separations of O 1s from a metal's line, less the same in that metal's own oxide, were 92% (0.23 eV) off in r²SCAN, which misses that bar, though the sources themselves scatter by 0.1 to 0.3 eV. The shifts of metal–metal bonds in GaSe and InSe had the right sign and were 33% too small, but are too few for a test. No shift at a vacancy or a hydride was checked.", "summary_of": "XPS shifts", "density_g/cm³": 6.03, "cells": 7, "the Ga 2p shift of an atom drawn at random, with the hole, in eV": {"values": 14, "mean": {"r²SCAN": -0.05, "LAK": -0.05, "HSE06": -0.05}, "standard_deviation": {"r²SCAN": 0.18, "LAK": 0.18, "HSE06": 0.2}, "least": {"r²SCAN": -0.39, "LAK": -0.37, "HSE06": -0.41}, "most": {"r²SCAN": 0.28, "LAK": 0.29, "HSE06": 0.3}, "mean_by_the_atom's_neighbours,_or_for_a_hydroxyl's_H_by_its_O's": {"4 O (10 values)": {"r²SCAN": -0.01, "LAK": -0.02, "HSE06": -0.01}, "5 O (4 values)": {"r²SCAN": -0.14, "LAK": -0.12, "HSE06": -0.14}}}, "the In 3d shift of an atom drawn at random, with the hole, in eV": {"values": 14, "mean": {"r²SCAN": 0.06, "LAK": 0.06, "HSE06": 0.06}, "standard_deviation": {"r²SCAN": 0.24, "LAK": 0.24, "HSE06": 0.25}, "least": {"r²SCAN": -0.4, "LAK": -0.42, "HSE06": -0.4}, "most": {"r²SCAN": 0.46, "LAK": 0.46, "HSE06": 0.51}, "mean_by_the_atom's_neighbours,_or_for_a_hydroxyl's_H_by_its_O's": {"5 O (8 values)": {"r²SCAN": -0.03, "LAK": -0.04, "HSE06": -0.03}, "6 O (4 values)": {"r²SCAN": 0.1, "LAK": 0.12, "HSE06": 0.08}}}, "the O 1s shift of an atom drawn at random, with the hole, in eV": {"values": 56, "mean": {"r²SCAN": -0.05, "LAK": -0.05, "HSE06": -0.05}, "standard_deviation": {"r²SCAN": 0.39, "LAK": 0.39, "HSE06": 0.4}, "least": {"r²SCAN": -0.74, "LAK": -0.76, "HSE06": -0.77}, "most": {"r²SCAN": 0.78, "LAK": 0.82, "HSE06": 0.81}, "mean_by_the_atom's_neighbours,_or_for_a_hydroxyl's_H_by_its_O's": {"Ga2Zn (5 values)": {"r²SCAN": 0.28, "LAK": 0.29, "HSE06": 0.29}, "GaZn3 (3 values)": {"r²SCAN": 0.2, "LAK": 0.19, "HSE06": 0.19}, "In2Ga2 (3 values)": {"r²SCAN": 0.24, "LAK": 0.26, "HSE06": 0.25}, "In2GaZn (5 values)": {"r²SCAN": 0.1, "LAK": 0.1, "HSE06": 0.11}, "In2Zn2 (8 values)": {"r²SCAN": -0.09, "LAK": -0.1, "HSE06": -0.09}, "In3Zn (7 values)": {"r²SCAN": -0.07, "LAK": -0.06, "HSE06": -0.05}, "InGaZn (6 values)": {"r²SCAN": -0.15, "LAK": -0.14, "HSE06": -0.16}, "InGaZn2 (3 values)": {"r²SCAN": 0.14, "LAK": 0.13, "HSE06": 0.14}}}, "the Zn 2p shift of an atom drawn at random, with the hole, in eV": {"values": 14, "mean": {"r²SCAN": 0.01, "LAK": 0.01, "HSE06": 0.01}, "standard_deviation": {"r²SCAN": 0.21, "LAK": 0.22, "HSE06": 0.21}, "least": {"r²SCAN": -0.34, "LAK": -0.35, "HSE06": -0.36}, "most": {"r²SCAN": 0.4, "LAK": 0.46, "HSE06": 0.4}, "mean_by_the_atom's_neighbours,_or_for_a_hydroxyl's_H_by_its_O's": {"4 O (9 values)": {"r²SCAN": 0.05, "LAK": 0.04, "HSE06": 0.05}, "5 O (5 values)": {"r²SCAN": -0.06, "LAK": -0.04, "HSE06": -0.06}}}, "the binding energy of O 1s less Ga 2p's, less the same in crystalline β-Ga₂O₃, in eV": {"values": 7, "mean": {"r²SCAN": -0.35, "LAK": -0.34, "HSE06": -0.35}, "standard_deviation": {"r²SCAN": 0.05, "LAK": 0.06, "HSE06": 0.05}, "least": {"r²SCAN": -0.43, "LAK": -0.42, "HSE06": -0.43}, "most": {"r²SCAN": -0.27, "LAK": -0.26, "HSE06": -0.27}}, "the binding energy of O 1s less In 3d's, less the same in crystalline In₂O₃, in eV": {"values": 7, "mean": {"r²SCAN": 0.08, "LAK": 0.07, "HSE06": 0.03}, "standard_deviation": {"r²SCAN": 0.05, "LAK": 0.05, "HSE06": 0.06}, "least": {"r²SCAN": 0.01, "LAK": -0.01, "HSE06": -0.05}, "most": {"r²SCAN": 0.15, "LAK": 0.13, "HSE06": 0.12}}, "the binding energy of O 1s less Zn 2p's, less the same in crystalline ZnO, in eV": {"values": 7, "mean": {"r²SCAN": -0.4, "LAK": -0.4, "HSE06": -0.36}, "standard_deviation": {"r²SCAN": 0.06, "LAK": 0.06, "HSE06": 0.06}, "least": {"r²SCAN": -0.49, "LAK": -0.48, "HSE06": -0.46}, "most": {"r²SCAN": -0.32, "LAK": -0.29, "HSE06": -0.28}}}